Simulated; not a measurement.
{"series": "A molecule breaks one of its bonds on a bare surface (the etchant: CH₃F)", "what_changes": "the surface and its site", "about": "These values are gathered from the members' own records, and the series may have further members that aren't given here. A pair of members is compared in the methods that have both. The methods disagree on it if two put it in opposite orders, each by more than any stated margin, and it's otherwise too close to tell if one is within that margin. Signs are counted likewise. A percentage is null where the mean size is within the margin. Agreement between methods doesn't show that they're right.", "quantities": [{"quantity": "the barrier from the lowest earlier minimum on the surface to the saddle, in eV"}, {"quantity": "the largest rise on the whole way from the reactants to the products, any desorption included, in eV"}, {"quantity": "the saddle's energy from the gas, in eV"}, {"quantity": "the adsorption energy, in eV", "methods_and_checks": ["Plane-wave PAW DFT on slabs in VASP 6.6.1, with no zero-point terms. A learned potential proposed the structures, r²SCAN+rVV10 converged them, and any other method is a single point on those. This sort of step hasn't been checked against measurements. Where 17 saddles from the same search were set against experiments, mostly for small molecules on silicon and metals, r²SCAN+rVV10's energy from the gas was off by 0.38 eV on average (70% of their mean size), and too low in 16. These checks, and any counts of repeated searches, are from calculations in our DFT code, another code. The quickest 26 of 28 steps that were searched afresh in both codes had the same sort of outcome, though in one a search found only a part of the path. Their r²SCAN+rVV10 barriers and other energies differed by a mean 0.018 eV (under 2%), and by at most 0.05 eV but for two reaction energies (0.13 and 0.28 eV), whose searches probably found different products. The other 2 weren't compared. RPBE has no dispersion term, so can put a state that dispersion binds, as it does a large adsorbed molecule, far too high. The methods' agreement is therefore also counted without it."], "members": [{"member": "a free monolayer of MoS₂, with one top S in 16 missing", "r²SCAN+rVV10": -0.25, "rev-vdW-DF2": -0.22, "RPBE": 0.13}, {"member": "bare AlN(10-10)", "r²SCAN+rVV10": -0.99, "HSE06-D3(BJ)": -0.89, "rev-vdW-DF2": -0.84, "RPBE": -0.34}, {"member": "bare GaAs(110)", "r²SCAN+rVV10": -0.46, "HSE06-D3(BJ)": -0.39, "rev-vdW-DF2": -0.34, "RPBE": 0.06}, {"member": "bare GaN(10-10)", "r²SCAN+rVV10": -0.68, "HSE06-D3(BJ)": -0.58, "rev-vdW-DF2": -0.53, "RPBE": -0.07}, {"member": "bare GaSb(110)", "r²SCAN+rVV10": -0.4, "HSE06-D3(BJ)": -0.36, "rev-vdW-DF2": -0.31, "RPBE": 0.07}, {"member": "bare InAs(110)", "r²SCAN+rVV10": -0.45, "HSE06-D3(BJ)": -0.4, "rev-vdW-DF2": -0.35, "RPBE": 0.0}, {"member": "bare In₀.₅Ga₀.₅As(110)", "note": "Its own record lists a doubt.", "r²SCAN+rVV10": -0.47, "HSE06-D3(BJ)": -0.42, "rev-vdW-DF2": -0.36, "RPBE": 0.0}, {"member": "bare MgO(100)", "r²SCAN+rVV10": -0.43, "HSE06-D3(BJ)": -0.39, "rev-vdW-DF2": -0.33, "RPBE": 0.06}, {"member": "bare Si₀.₅Ge₀.₅(100), with buckled dimers (p(2×2))", "note": "Its own record lists a doubt.", "r²SCAN+rVV10": -0.45, "HSE06-D3(BJ)": -0.35, "rev-vdW-DF2": -0.34, "RPBE": 0.17}, {"member": "bare amorphous Al₂O₃", "note": "Its own record lists a doubt.", "r²SCAN+rVV10": -0.96, "HSE06-D3(BJ)": -0.83, "rev-vdW-DF2": -0.82, "RPBE": -0.38}, {"member": "bare bixbyite In₂O₃(111)", "r²SCAN+rVV10": -0.68, "HSE06-D3(BJ)": -0.57, "rev-vdW-DF2": -0.56, "RPBE": -0.17}, {"member": "bare bixbyite Y₂O₃(111)", "r²SCAN+rVV10": -0.79, "HSE06-D3(BJ)": -0.71, "rev-vdW-DF2": -0.7, "RPBE": -0.26}, {"member": "bare hexagonal La₂O₃(0001)", "r²SCAN+rVV10": -0.43, "HSE06-D3(BJ)": -0.4, "rev-vdW-DF2": -0.36, "RPBE": 0.01}, {"member": "bare monoclinic ZrO₂(001)", "note": "Its own record lists a doubt. In intermediate 1 the slab's own bonds have already changed (Zr87–O92 formed, and Zr85–O92 parted), so this value includes that change. The lowest state found without it lies at -0.88 eV in r²SCAN+rVV10, against -1.09 eV.", "r²SCAN+rVV10": -1.09, "HSE06-D3(BJ)": -1.15, "rev-vdW-DF2": -0.92, "RPBE": -0.35}, {"member": "bare rutile GeO₂(110)", "note": "Its own record lists a doubt.", "r²SCAN+rVV10": -0.86, "HSE06-D3(BJ)": -0.7, "rev-vdW-DF2": -0.66, "RPBE": 0.0}, {"member": "bare rutile SnO₂(110)", "note": "Its own record lists a doubt.", "r²SCAN+rVV10": -0.94, "HSE06-D3(BJ)": -0.82, "rev-vdW-DF2": -0.73, "RPBE": -0.17}, {"member": "bare wurtzite ZnO(10-10)", "r²SCAN+rVV10": -0.62, "HSE06-D3(BJ)": -0.52, "rev-vdW-DF2": -0.47, "RPBE": -0.05}, {"member": "bare α-Al₂O₃(1-102)", "r²SCAN+rVV10": -0.93, "HSE06-D3(BJ)": -0.81, "rev-vdW-DF2": -0.77, "RPBE": -0.17}, {"member": "bare β-Ga₂O₃(010)", "r²SCAN+rVV10": -0.89, "HSE06-D3(BJ)": -0.74, "rev-vdW-DF2": -0.7, "RPBE": -0.21}, {"member": "bare β-Si₃N₄(0001)", "note": "Its own record lists a doubt. ", "r²SCAN+rVV10": -1.23, "HSE06-D3(BJ)": -1.11, "rev-vdW-DF2": -1.01, "RPBE": -0.41}, {"member": "bare β-Si₃N₄(10-10)", "note": "Its own record lists a doubt. One of its states has no gap, and so no true spin state.", "r²SCAN+rVV10": -1.17, "HSE06-D3(BJ)": -1.07, "rev-vdW-DF2": -1.04, "RPBE": -0.48}]}, {"quantity": "the reaction energy, in eV", "methods_and_checks": ["Plane-wave PAW DFT on slabs in VASP 6.6.1, with no zero-point terms. A learned potential proposed the structures, r²SCAN+rVV10 converged them, and any other method is a single point on those. This sort of step hasn't been checked against measurements. Where 17 saddles from the same search were set against experiments, mostly for small molecules on silicon and metals, r²SCAN+rVV10's energy from the gas was off by 0.38 eV on average (70% of their mean size), and too low in 16. These checks, and any counts of repeated searches, are from calculations in our DFT code, another code. The quickest 26 of 28 steps that were searched afresh in both codes had the same sort of outcome, though in one a search found only a part of the path. Their r²SCAN+rVV10 barriers and other energies differed by a mean 0.018 eV (under 2%), and by at most 0.05 eV but for two reaction energies (0.13 and 0.28 eV), whose searches probably found different products. The other 2 weren't compared. RPBE has no dispersion term, so can put a state that dispersion binds, as it does a large adsorbed molecule, far too high. The methods' agreement is therefore also counted without it. A member's note names its product. In a plain one just one of the gas's bonds has parted, no halogen has taken the site of one of the surface's anions, and no two of those have bonded. A product that has reacted further can lie far lower, and so doesn't compare with plain ones."], "members": [{"member": "a free monolayer of MoS₂, with one top S in 16 missing", "note": "Its path ends as CH₃ (near the surface, with no covalent bond to it) + F (on 2 Mo). It's to the lowest product found, which is at another bond or site than the path. The path's own is +0.14 eV in r²SCAN+rVV10. The lowest product found with no other bond of the gas parted is CH₃ (on 1 S) + F (on 2 Mo).", "r²SCAN+rVV10": -0.37, "HSE06-D3(BJ)": -0.35, "rev-vdW-DF2": -0.18, "RPBE": 0.73}, {"member": "bare AlN(10-10)", "note": "Its path ends as CH₃ (on 1 N) + F (on 1 Al).", "r²SCAN+rVV10": -3.8, "HSE06-D3(BJ)": -3.74, "rev-vdW-DF2": -3.57, "RPBE": -2.95}, {"member": "bare GaAs(110)", "note": "Its path ends as CH₃ (on 1 As) + F (on 1 Ga). It's to the lowest product found, which is at another bond or site than the path. The lowest product found with no other bond of the gas parted is another form of CH₃ (on 1 As) + F (on 1 Ga).", "r²SCAN+rVV10": -1.71, "HSE06-D3(BJ)": -1.67, "rev-vdW-DF2": -1.52, "RPBE": -1.07}, {"member": "bare GaN(10-10)", "note": "Its path ends as CH₃ (on 1 N) + F (on 1 Ga).", "r²SCAN+rVV10": -2.94, "HSE06-D3(BJ)": -2.89, "rev-vdW-DF2": -2.7, "RPBE": -2.08}, {"member": "bare GaSb(110)", "note": "Its path ends as CH₃ (on 1 Sb) + F (on 1 Ga). It's to the lowest product found, which is at another bond or site than the path. The path's own is -1.39 eV in r²SCAN+rVV10. The lowest product found with no other bond of the gas parted is another form of CH₃ (on 1 Sb) + F (on 1 Ga).", "r²SCAN+rVV10": -1.54, "HSE06-D3(BJ)": -1.51, "rev-vdW-DF2": -1.38, "RPBE": -1.0}, {"member": "bare InAs(110)", "note": "Its path ends as CH₃ (on 1 As) + F (on 1 In). It's to the lowest product found, which is at another bond or site than the path. The lowest product found with no other bond of the gas parted is another form of CH₃ (on 1 As) + F (on 1 In).", "r²SCAN+rVV10": -1.32, "HSE06-D3(BJ)": -1.27, "rev-vdW-DF2": -1.17, "RPBE": -0.83}, {"member": "bare In₀.₅Ga₀.₅As(110)", "note": "Its own record lists a doubt. Its path ends as CH₃ (on 1 As) + F (on 1 Ga). It's to the lowest product found, which is at another bond or site than the path. The lowest product found with no other bond of the gas parted is another form of CH₃ (on 1 As) + F (on 1 Ga).", "r²SCAN+rVV10": -1.69, "HSE06-D3(BJ)": -1.66, "rev-vdW-DF2": -1.5, "RPBE": -1.08}, {"member": "bare MgO(100)", "note": "Its path ends as CH₃ (on 1 O) + F (on 1 Mg).", "r²SCAN+rVV10": -0.35, "HSE06-D3(BJ)": -0.36, "RPBE": 0.22}, {"member": "bare Si₀.₅Ge₀.₅(100), with buckled dimers (p(2×2))", "note": "Its own record lists a doubt. Its path ends as CH₃ (on 1 Ge) + F (on 1 Si). It's to the lowest product found, which has an unpaired electron on each of two dangling bonds. The path's own is -3.20 eV in r²SCAN+rVV10. The lowest product found with no other bond of the gas parted is CH₃ (on 1 Si) + F (on 1 Si).", "r²SCAN+rVV10": -3.67, "HSE06-D3(BJ)": -3.45, "rev-vdW-DF2": -2.98, "RPBE": -2.65}, {"member": "bare amorphous Al₂O₃", "note": "Its own record lists a doubt. Its path ends as CH₃ (on 1 O) + F (on 1 Al), with the surface's O50–Al88 and O56–Al88 formed, and O67–Al75 parted. It's to the lowest product found, which is at another bond or site than the path. The path's own is -2.12 eV in r²SCAN+rVV10. The lowest product also has O50–Al88 and O56–Al88 formed, and O67–Al75 parted, which its energy includes. The lowest product found with no other bond of the gas parted is another form of CH₃ (on 1 O) + F (on 1 Al).", "r²SCAN+rVV10": -2.87, "HSE06-D3(BJ)": -2.78, "rev-vdW-DF2": -2.8, "RPBE": -2.19}, {"member": "bare bixbyite In₂O₃(111)", "note": "Its path ends as CH₃ (on 1 O) + F (on 2 In).", "r²SCAN+rVV10": -2.2, "HSE06-D3(BJ)": -2.04, "rev-vdW-DF2": -1.93, "RPBE": -1.34}, {"member": "bare bixbyite Y₂O₃(111)", "note": "Its path ends as CH₃ (on 1 O) + F (on 3 Y).", "r²SCAN+rVV10": -3.01, "HSE06-D3(BJ)": -2.93, "rev-vdW-DF2": -2.81, "RPBE": -2.24}, {"member": "bare hexagonal La₂O₃(0001)", "note": "Its path ends as CH₃ (on 1 O) + F (on 3 La), with the surface's La55–O82 formed.", "r²SCAN+rVV10": -1.61, "HSE06-D3(BJ)": -1.59, "rev-vdW-DF2": -1.42, "RPBE": -0.82}, {"member": "bare monoclinic ZrO₂(001)", "note": "Its own record lists a doubt. Its path ends as CH₃ (on 1 O) + F (on 2 Zr), with the surface's Zr87–O92 formed, and Zr85–O92 parted. It's to the lowest product found, which is at another bond or site than the path. The path's own is -2.90 eV in r²SCAN+rVV10. The lowest product also has Zr86–O89 formed, and Zr88–O89 parted, which its energy includes. The lowest product found with no other bond of the gas parted is another form of CH₃ (on 1 O) + F (on 2 Zr).", "r²SCAN+rVV10": -3.02, "HSE06-D3(BJ)": -3.1, "rev-vdW-DF2": -2.74, "RPBE": -1.97}, {"member": "bare rutile GeO₂(110)", "note": "Its own record lists a doubt. Its path ends as CH₃ (on 1 O) + F (on 1 Ge).", "r²SCAN+rVV10": -2.03, "HSE06-D3(BJ)": -1.91, "rev-vdW-DF2": -1.73, "RPBE": -0.95}, {"member": "bare rutile SnO₂(110)", "note": "Its own record lists a doubt. Its path ends as CH₃ (on 1 O) + F (on 1 Sn).", "r²SCAN+rVV10": -2.29, "HSE06-D3(BJ)": -2.22, "rev-vdW-DF2": -1.95, "RPBE": -1.28}, {"member": "bare wurtzite ZnO(10-10)", "note": "Its path ends as CH₃ (on 1 O) + F (on 2 Zn). It's to the lowest product found, which is at another bond or site than the path. The lowest product found with no other bond of the gas parted is another form of CH₃ (on 1 O) + F (on 2 Zn).", "r²SCAN+rVV10": -1.59, "HSE06-D3(BJ)": -1.45, "rev-vdW-DF2": -1.37, "RPBE": -0.84}, {"member": "bare α-Al₂O₃(1-102)", "note": "Its path ends as CH₃ (on 1 O) + F (on 1 Al). It's to the lowest product found, which is at another bond or site than the path. The lowest product found with no other bond of the gas parted is another form of CH₃ (on 1 O) + F (on 1 Al).", "r²SCAN+rVV10": -1.89, "HSE06-D3(BJ)": -1.78, "rev-vdW-DF2": -1.71, "RPBE": -1.04}, {"member": "bare β-Ga₂O₃(010)", "note": "Its path ends as CH₃ (on 1 O) + F (on 2 Ga), with the surface's Ga85–O115 parted. It's to the lowest product found, which is at another bond or site than the path. The path's own is -2.11 eV in r²SCAN+rVV10. The lowest product found with no other bond of the gas parted is another form of CH₃ (on 1 O) + F (on 2 Ga).", "r²SCAN+rVV10": -2.62, "HSE06-D3(BJ)": -2.46, "rev-vdW-DF2": -2.26, "RPBE": -1.53}, {"member": "bare β-Si₃N₄(0001)", "note": "Its own record lists a doubt. Its path ends as CH₃ (on 1 N) + F (on 1 Si).", "r²SCAN+rVV10": -4.51, "HSE06-D3(BJ)": -4.44, "rev-vdW-DF2": -4.19, "RPBE": -3.46}, {"member": "bare β-Si₃N₄(10-10)", "note": "Its own record lists a doubt. One of its states has no gap, and so no true spin state. Its path ends as CH₃ (on 1 Si) + F (on 1 Si), with the surface's N44–Si80 and N45–Si81 and N47–Si83 parted.", "r²SCAN+rVV10": -5.26, "HSE06-D3(BJ)": -4.57, "rev-vdW-DF2": -4.91, "RPBE": -4.66}]}]}